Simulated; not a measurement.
{"property": "formation energy and charge levels of a defect in a 2D semiconductor or insulator", "host": "monolayer PtS₂ (1T)", "formula": "PtS2", "defect": "Ta on a site of Pt", "symbol": "Ta_Pt", "series": ["Atoms on a site of Pt, in monolayer PtS₂, with what is put in changing", "Monolayers with Ta on the site of a cation, with the host changing"], "method": "Plane-wave PAW DFT in our DFT code, on a free-standing monolayer that repeats only in its plane, with no symmetry and no vibrations. r²SCAN+rVV10 made 54 rough relaxations in a cell of 36 sites at one k-point, from different sites, remade bonds, random moves and net spins, and from the lowest neutral shapes among 120 relaxations in a learned potential. The search had no starts from the learned potential PET-MAD. In 3,051 other cases its starts gave a neutral form over 0.1 eV (4% of a typical gap) below the other first starts' in 1.0%, and such a form of another defect in 2.4%. That test covered only neutral states. r²SCAN+rVV10 relaxed the lowest few at each charge in the main cell of 75 sites at Γ, and HSE06, which has no dispersion here, relaxed the lowest few of those, and each charge's shape at the next. r²SCAN+rVV10 also tried HSE06's lowest. rev-vdW-DF2 relaxed only r²SCAN+rVV10's lowest, or failing that HSE06's. Each of these three functionals has its own lattice, which is held. Forces were brought under 0.025 eV/Å. The charges from −2 to +2 were tried. The screened hybrid is a single point on HSE06's structure. It is r²SCAN with a share of exact exchange that follows the sheet's calculated screening, from 7% at short range to 100% at long range. Spin–orbit coupling is only in the values that name it, which are single points with any moment along the normal. Each listed charge's lowest state in the main cell was tested by our DFT code's search for lower electronic states. A charged cell is corrected to a lone defect by our own form of the dielectric-slab correction (after Komsa and others, Phys. Rev. X 4, 031044), with r²SCAN+rVV10's static polarisabilities and the far atoms' potentials.", "lab_check_and_known_error": "This kind missed its lab check for levels, sites and ionisation energies, and passed it for the type of doping. The levels were measured by tunnelling in Mo and W dichalcogenides on substrates, while these sheets are free, and are themselves uncertain by 0.1 to 0.35 eV. With spin–orbit shifts added, HSE06's one-electron levels missed 21 measured depths by 0.30 eV on average (14% of the gap, against a mark of 10%), mostly by being shallower, and ordered 87% of clearly different pairs rightly. Its charge transition levels missed 12 by 0.29 eV (15%), the screened hybrid's by 0.27 (14%), and both ordered only 55% rightly. HSE06 had the measured type of doping in 24 of 26 cases, and the site, shape or spin in 10 of 14, some of them measured on thicker crystals, and two hosts' ionisation energies missed by 3% on average. Before doubtful measurements were set aside those were 25 of 29, 10 of 15 and, for three hosts, 6%. No formation energy was checked against a measurement. In r²SCAN+rVV10, and mostly in Mo and W dichalcogenides, a cell about twice as large moved formation energies and levels by 0.02 eV on average (under 1% of the mean energy or gap), though a shallow carrier's can move by 0.2. In that functional VASP repeated 49 formation energies to 0.02 eV on average (0.7% of their mean size), and 99 levels to under 0.01 eV (0.3% of the gap). In 59 cases from across this kind, a search with three times the starts found an HSE06 state that was over 0.1 eV lower (4% of a typical gap) at 10 of 195 charges, by up to 0.85 eV, though at none in a Mo or W dichalcogenide.", "definitions": "A defect counts as named while its guests stay near their sites and no other atom leaves its own by most of a bond. Other defects of the same atoms, such as swaps, weren't searched in full. Charge transition levels are thermodynamic, between the lowest shapes and spins found at each charge, and include the weakly screened energy of charging a sheet in vacuum. Of the band gaps, only the screened hybrid's and G₀W₀'s have that energy too, so a level just beyond another method's edge (a negative depth) can be inside a free sheet's gap. The screened hybrid's depths can be a few tenths of an eV too large, as its gap is mostly wider than G₀W₀'s and lacks spin–orbit coupling. A substrate or a dielectric would narrow the gap, and make donors and acceptors shallower. A carrier spreads over the cell if its mean weight on the outer half of the atoms is over 60% of that on all. A charge that is only such a carrier isn't counted, and a method that doesn't hold a charge has no value for its levels. A defect that is positive at mid-gap acts as a donor, and one that is negative as an acceptor, while a neutral one may still be a deep trap. There two charges are given where a level lies within 0.1 eV, and a neutral defect's spread carrier counts as given up. The screening length is 2π times the in-plane polarisability. One-electron levels are Kohn–Sham eigenvalues above that method's valence band, aligned by the far atoms with no charge correction. They're among the ten bands on either side of the last filled one, less those that spread over the cell. Without spin or spin–orbit coupling each holds two electrons. HSE06's solid reservoirs have r²SCAN+rVV10's cells, which are scaled to its own minimum unless they hold layers, chains or molecules. In a limit that is rich in one of the host's elements, the monolayer sets the other's, and no further compound is considered. A method in which the monolayer is unstable against its elements has no such limits. Heights count from the bent sheet, and nearest atoms are in Å from the defect's middle, with z along the normal. Moments are Hirshfeld's. A small v is a vacancy.", "notes": ["HSE06 suits metals poorly, so its formation energies that rest on metallic Pt are less sure, though the levels don't rest on that. In HSE06, r²SCAN+rVV10 and rev-vdW-DF2 that metal has a cohesion of about 4.9, 6.1 and 5.9 eV an atom.", "In HSE06 the level to the charge +2 lies well inside the valence band, and isn't listed.", "In HSE06 the level to the charge -2 lies well inside the conduction band, and isn't listed."], "host_values": {"lattice_constants_Å": {"HSE06": [3.525], "r²SCAN+rVV10": [3.524], "rev-vdW-DF2": [3.551]}, "bonds_in_HSE06_Å": {"Pt–S": [2.38]}, "band_gap_eV": {"HSE06": 2.69, "screened hybrid": 3.16, "r²SCAN+rVV10": 2.06, "rev-vdW-DF2": 1.76, "r²SCAN+rVV10 with spin–orbit coupling": 2.02, "G₀W₀ from r²SCAN, on HSE06's structure": 3.03}, "valence_band_from_the_vacuum_eV": {"HSE06": -7.02, "screened hybrid": -7.26, "r²SCAN+rVV10": -6.68, "rev-vdW-DF2": -6.56, "r²SCAN+rVV10 with spin–orbit coupling": -6.6}, "static_screening_length_in_r²SCAN+rVV10_Å": 37.1, "carriers_trapped_by_the_perfect_sheet": {"about": "In the same cells and methods, the sheet with no defect was searched for a pair of holes or of electrons that traps itself, from joined atoms and broken bonds, and in HSE06 for a single carrier, from a few distortions. A positive depth means that they are lower trapped than in the band, and a negative one that the state is metastable. No barrier to trapping was calculated, and none of this was checked against a measurement.", "states": [{"carriers": "an electron", "structure_in_HSE06": "No bond is made or broken. The largest moment is 0.37 μB, on Pt.", "transition": "(0/-1)", "below_the_conduction_band_eV": {"HSE06": -0.29, "screened hybrid": 0.0}}, {"carriers": "a hole", "structure_in_HSE06": "No bond is made or broken. The largest moment is 0.27 μB, on S.", "transition": "(+1/0)", "above_the_valence_band_eV": {"HSE06": -0.38}}]}, "formation_energy_eV_per_formula_unit": {"HSE06": -1.43, "r²SCAN+rVV10": -1.1, "rev-vdW-DF2": -0.99}}, "formation_energy_when_neutral_eV": {"from bcc Ta and fcc Pt": {"HSE06": -1.0, "r²SCAN+rVV10": -1.22, "rev-vdW-DF2": -1.07}, "on the two limits": "They are lower bounds, since a guest's own compounds with the host's elements may form first, which can raise them by several eV.", "Pt-rich, with Ta from bcc Ta": {"HSE06": -1.0, "r²SCAN+rVV10": -1.22, "rev-vdW-DF2": -1.07}, "S-rich, with Ta from bcc Ta": {"HSE06": -2.44, "r²SCAN+rVV10": -2.32, "rev-vdW-DF2": -2.07}}, "charge_with_the_Fermi_level_at_mid_gap": {"HSE06": "+1", "screened hybrid": "+1", "r²SCAN+rVV10": "+1", "rev-vdW-DF2": "+1"}, "charges_stable_within_the_gap": {"HSE06": [1, 0, -1], "screened hybrid": [1, 0, -1]}, "charge_transition_levels": [{"transition": "(+1/0)", "from_the_vacuum_eV": {"HSE06": -5.44, "screened hybrid": -5.46, "r²SCAN+rVV10": -5.45, "rev-vdW-DF2": -5.51, "r²SCAN+rVV10 with spin–orbit coupling": -5.46}, "above_the_valence_band_eV": {"HSE06": 1.58, "screened hybrid": 1.8, "r²SCAN+rVV10": 1.23, "rev-vdW-DF2": 1.05, "r²SCAN+rVV10 with spin–orbit coupling": 1.14}, "below_the_conduction_band_eV": {"HSE06": 1.11, "screened hybrid": 1.36, "r²SCAN+rVV10": 0.83, "rev-vdW-DF2": 0.71, "r²SCAN+rVV10 with spin–orbit coupling": 0.87}}, {"transition": "(0/-1)", "from_the_vacuum_eV": {"HSE06": -4.56, "screened hybrid": -4.57, "r²SCAN+rVV10": -4.54, "rev-vdW-DF2": -4.66, "r²SCAN+rVV10 with spin–orbit coupling": -4.49}, "above_the_valence_band_eV": {"HSE06": 2.45, "screened hybrid": 2.69, "r²SCAN+rVV10": 2.14, "rev-vdW-DF2": 1.9, "r²SCAN+rVV10 with spin–orbit coupling": 2.11}, "below_the_conduction_band_eV": {"HSE06": 0.24, "screened hybrid": 0.47, "r²SCAN+rVV10": -0.08, "rev-vdW-DF2": -0.14, "r²SCAN+rVV10 with spin–orbit coupling": -0.09}}], "agreement_of_the_methods": "HSE06, r²SCAN+rVV10 and rev-vdW-DF2 agree on the sign of the formation energy from the elements, and span 0.22 eV, or 18% of the largest. HSE06, screened hybrid, r²SCAN+rVV10 and rev-vdW-DF2 agree on its charge at mid-gap. From the vacuum, the 4 functionals' (+1/0) levels span 0.07 eV, or 3% of HSE06's gap. From the vacuum, the 4 functionals' (0/-1) levels span 0.12 eV, or 4% of HSE06's gap.", "states": [{"charge": 1, "method": "HSE06", "net_spin_μB": 0, "structure": "One Ta lies 0.34 Å sideways from a site of Pt, with 6 S at 2.38 (×2), 2.46 (×2) and 2.59 (×2) Å and 3 Pt at 3.16 and 3.33 (×2) Å.", "Bader_charges_e": ["Ta +2.26"], "one_electron_levels_in_the_gap_eV": {"HSE06": ["0.02: filled, 85% on S, 14% on Pt", "2.34: empty, 46% on S, 29% on Pt, 25% on Ta", "2.40: empty, 49% on S, 28% on Pt, 23% on Ta", "2.57 (×2): empty, 57% on S, 36% on Pt, 6% on Ta", "2.65: empty, 60% on S, 37% on Pt"], "r²SCAN+rVV10 with spin–orbit coupling": ["1.63 (×2): empty", "1.73 (×2): empty", "1.83 (×2): empty", "1.89 (×2): empty", "1.94 (×2): empty", "1.99 (×2): empty"]}, "charge_correction_eV": 0.78, "nearest_atoms": ["Ta 0.00 0.00 0.00", "S -1.90 1.26 -1.22", "S -0.15 2.28 1.23", "S -0.15 -1.85 -1.48", "S 1.67 -0.80 1.49", "S -1.95 -0.72 1.33", "S 1.60 1.32 -1.33", "Pt 1.58 -2.73 0.00", "Pt 3.31 0.29 0.02", "Pt -1.91 -2.73 -0.02", "Pt -1.91 3.31 0.00", "Pt 1.59 3.34 -0.02", "Pt -3.69 0.29 0.02"]}, {"charge": 0, "method": "HSE06", "net_spin_μB": 1, "structure": "One Ta lies 0.34 Å sideways from a site of Pt, with 6 S at 2.38, 2.42 (×2), 2.56 (×2) and 2.62 Å and 4 Pt at 3.21 (×2) and 3.58 (×2) Å.", "largest_moments_μB": ["Ta 0.59", "Pt 0.08", "Pt 0.08", "S 0.05", "S 0.05"], "Bader_charges_e": ["Ta +2.08"], "one_electron_levels_in_the_gap_eV": {"HSE06": ["0.03: up, filled, 78% on S, 20% on Pt", "0.08: up, filled, 86% on S, 12% on Pt", "1.65: up, filled, 44% on Ta, 38% on S, 18% on Pt", "2.60: up, empty, 58% on S, 37% on Pt, 5% on Ta", "2.67: up, empty, 59% on S, 37% on Pt", "0.04: down, filled, 78% on S, 20% on Pt", "0.07: down, filled, 86% on S, 12% on Pt", "2.66: down, empty, 58% on S, 38% on Pt"], "r²SCAN+rVV10 with spin–orbit coupling": ["0.05 (×2): filled", "0.10 (×2): filled", "1.48: filled", "1.87 (×2): empty", "1.92 (×2): empty", "1.96 (×3): empty"]}, "nearest_atoms": ["Ta 0.00 0.00 0.01", "S -2.00 1.15 -1.22", "S 1.60 -0.92 1.51", "S -2.05 -0.91 1.25", "S -0.24 2.23 1.25", "S 1.55 1.27 -1.35", "S -0.32 -1.98 -1.35", "Pt 3.20 0.18 0.03", "Pt 1.45 -2.86 0.03", "Pt -3.78 0.15 0.00", "Pt -2.02 3.20 0.00", "Pt 1.49 3.25 -0.02", "Pt -2.07 -2.92 -0.02"], "next_states_found": [{"higher_by_eV": {"HSE06": 0.08}, "net_spin_μB": 1, "structure": "One Ta lies 0.08 Å along the normal and 0.38 Å sideways from a site of Pt, with 6 S at 2.31, 2.42 (×2), 2.54 (×2) and 2.66 Å and 4 Pt at 3.16 (×2), 3.52 and 3.55 Å."}]}, {"charge": -1, "method": "HSE06", "net_spin_μB": 0, "structure": "One Ta lies 0.15 Å along the normal and 0.42 Å sideways from a site of Pt, with 6 S at 2.30, 2.42, 2.44, 2.51, 2.58 and 2.69 Å and 4 Pt at 3.06, 3.16, 3.51 and 3.59 Å. Of the host's atoms, these have drawn apart: Pt–S from 2.38 to 2.94 Å and Pt–S from 2.38 to 3.14 Å. The sheet bends by 0.2 Å across the cell.", "Bader_charges_e": ["Ta +2.22"], "one_electron_levels_in_the_gap_eV": {"HSE06": ["0.10: filled, 72% on S, 27% on Pt", "0.29: filled, 76% on S, 23% on Pt", "1.32: filled, 66% on S, 33% on Pt", "2.40: empty, 47% on S, 30% on Pt, 23% on Ta", "2.64: empty, 57% on S, 35% on Pt, 8% on Ta"], "r²SCAN+rVV10 with spin–orbit coupling": ["0.09 (×2): filled", "0.17 (×2): filled", "0.25 (×2): filled", "1.30 (×2): filled", "1.74 (×2): empty", "1.95 (×2): empty"]}, "charge_correction_eV": 0.8, "nearest_atoms": ["Ta 0.00 0.00 -0.23", "S 0.04 2.35 1.10", "S 0.51 -1.49 -1.90", "S -1.72 -0.60 1.37", "S 1.84 -0.62 1.24", "S -1.76 1.40 -1.34", "S 1.82 1.45 -1.34", "Pt -1.67 -2.54 0.09", "Pt 1.83 -2.58 -0.14", "Pt -1.71 3.42 -0.08", "Pt 1.79 3.44 -0.07", "Pt -3.47 0.40 0.04", "Pt 3.56 0.43 -0.06"], "next_states_found": [{"higher_by_eV": {"HSE06": 0.09}, "net_spin_μB": 0, "structure": "One Ta lies 0.06 Å along the normal and 0.40 Å sideways from a site of Pt, with 6 S at 2.33, 2.41 (×2), 2.58 (×2) and 2.67 Å and 4 Pt at 3.13, 3.16 and 3.58 (×2) Å. Its moments are opposed (a broken-symmetry state), so this isn't a true gap between multiplets."}, {"higher_by_eV": {"HSE06": 0.1}, "net_spin_μB": 2, "structure": "One Ta lies 0.06 Å along the normal and 0.40 Å sideways from a site of Pt, with 6 S at 2.33, 2.41 (×2), 2.58 (×2) and 2.67 Å and 4 Pt at 3.13, 3.16 and 3.58 (×2) Å."}]}], "run_times": ["r²SCAN+rVV10 single point in our DFT code (36 atoms): 13 s on 4 vCPUs (AMD EPYC).", "r²SCAN+rVV10 rough relaxations of the search, up to eight in turn, in our DFT code, 13 runs (36 atoms): 66 to 1,114 s each on 4 vCPUs (AMD EPYC 9755).", "relaxations with a learned potential, and not DFT (36 atoms): 2 s on one shared H100.", "r²SCAN+rVV10 single point in our DFT code, 7 runs (75 atoms): 23 to 128 s each on 16 vCPUs (AMD EPYC, AMD EPYC 9755, Intel Xeon 6975P-C).", "r²SCAN+rVV10 relaxation in our DFT code, 12 runs (75 atoms): 91 to 336 s each on 16 vCPUs (AMD EPYC 9755, Intel Xeon 6975P-C).", "HSE06 single point in our DFT code (75 atoms): 12 s on one H200.", "HSE06 relaxation in our DFT code, 17 runs (75 atoms): 11 to 35 s each on one H100.", "HSE06 search for a lower electronic state in our DFT code, 8 runs (75 atoms): 21 to 37 s each on one H100.", "r²SCAN+rVV10 search for a lower electronic state in our DFT code, 6 runs (75 atoms): 194 to 321 s each on 16 vCPUs (AMD EPYC 9755).", "screened hybrid single point in our DFT code (75 atoms): 20 s on one H200.", "screened hybrid single point with a search for a lower electronic state in our DFT code, 5 runs (75 atoms): 31 to 83 s each on one H100.", "rev-vdW-DF2 single point in our DFT code (75 atoms): 12 s on 16 vCPUs (AMD EPYC).", "rev-vdW-DF2 relaxation with a search for a lower electronic state in our DFT code, 5 runs (75 atoms): 55 to 153 s each on 16 vCPUs (AMD EPYC 9755, Intel Xeon 6975P-C).", "r²SCAN+rVV10 spin–orbit single point in our DFT code (75 atoms): 12 s on one H200.", "r²SCAN+rVV10 spin–orbit single point with a search for a lower electronic state in our DFT code, 5 runs (75 atoms): 14 to 31 s each on one H100."]}